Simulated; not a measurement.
{"formula": "Ag2AsPSe4", "space_group": "P1", "property": "surface energy and band edges", "of": {"face": "(1 0 0)", "terminations": ["Se, with Ag at 0.13 Å beneath it as cut", "Se, with P at 0.18 Å beneath it as cut"]}, "method": {"name": "r²SCAN+rVV10 on a slab", "program": "dft"}, "notes": ["The cut breaks 5.6 Ag–Se (2.60 to 2.66 Å) bonds per nm², for the two new faces together.", "The slab's two sides differ, so its energy and stress are their means, and any pair of numbers is in the order of the terminations.", "The slab is bare and stoichiometric. A learned potential (PET-OMat) chose its cut.", "The remaining notes are on the crystal's structure and ground state.", "r²SCAN+rVV10 puts Cu's and Ag's filled d levels too high, so such a compound's gap is typically 0.6 to 1.1 eV too narrow, and can close."], "caution": "Some of these results are doubtful; see the notes after them.", "values": {"mean_surface_energy_J_per_m2": null, "ionisation_energy_eV": null, "electron_affinity_eV": null}, "structure": {"cell": {"a": 5.795, "b": 5.79, "c": 6.183, "alpha": 90.95, "beta": 91.35, "gamma": 99.41}, "sites": [["Ag", "1a", 0, 0, 0], ["Ag", "1a", -0.0169, 1.0108, 0.4965], ["As", "1a", 0.3582, 0.618, 0.8109], ["P", "1a", 0.5884, 0.3524, 0.3123], ["Se", "1a", 0.2408, 0.4038, 0.1378], ["Se", "1a", 0.3958, 0.2453, 0.6279], ["Se", "1a", 0.6195, 0.9776, 0.2375], ["Se", "1a", 0.9596, 0.6384, 0.7433]], "relaxed_in": "r²SCAN+rVV10", "starting_structure": "a calculated one from the Alexandria database", "slab": {"atoms": 32, "thickness_A": 22.9, "surface_cell": {"a": 5.79, "b": 6.18, "gamma": 90.9}}}, "ground_state": {"method": "r²SCAN+rVV10", "program": "dft", "energy_above_hull_meV_per_atom": 87, "magnetic_order": "none"}, "notes_on_the_results": {"notes": ["As cut, the slab has an electric field inside, from a polar cut or from charge that passes between its sides, and it wasn't relaxed. Another termination of this face needn't have one. Such a field tilts a slab's levels, and makes its energy depend on its thickness. So its figures are unreliable, and none is given as a value."], "on_the_method": {"known_error": "None applies, since it gives no value."}}, "run_times": {"this_property": ["The learned potential PET-OMat, first guess at the structure, which DFT may not use (8 atoms): 12 s on 4 vCPUs (AMD EPYC).", "The learned potential PET-OMat, screening and relaxations of candidate slabs, 6 runs (at most 128 atoms): from 43 s (1 face) to 6.2 min (13 faces) on 16 vCPUs, summing to 12 min.", "r²SCAN+rVV10 single point, 43 runs: from 10 s (16 atoms, 36 k-points) to 10 min (80 atoms, 35 k-points, cell with vacuum) on 16 vCPUs, summing to 95 min.", "r²SCAN+rVV10 single point, 8 runs: from 17 s (8 atoms, 4×4×4 k-mesh) to 41 s (24 atoms, 4 k-points, cell with vacuum) on 4 vCPUs (Intel Xeon), summing to 3.9 min.", "r²SCAN+rVV10 relaxation in a fixed cell, 7 runs (cell with vacuum): from 40 s (24 atoms, 6 k-points, 7 steps) to 2.6 min (40 atoms, 9 k-points, 9 steps) on 16 vCPUs (Intel Xeon), summing to 11 min.", "r²SCAN+rVV10 single point with band energies, 3 runs (40 atoms, cell with vacuum): from 2.0 min to 2.7 min (both of those: 12 k-points, bands at 20 k-points) on 16 vCPUs (Intel Xeon), summing to 7.3 min.", "r²SCAN+rVV10 single point with band energies, 2 runs (8 atoms, 48 k-points, bands at 1 k-point): 19 s each on 4 vCPUs (Intel Xeon).", "HSE06 single point with band energies (8 atoms, 48 k-points, bands at 10 k-points): 40 s on 16 vCPUs (Intel Xeon).", "HSE06 single point, 3 runs (24 atoms, cell with vacuum): from 55 s (4 k-points) to 84 s (6 k-points) on 16 vCPUs (Intel Xeon), summing to 3.4 min.", "Together these used 35 vCPU-hours.", "These runs were for 11 cuts of its faces together."]}}